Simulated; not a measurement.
{"formula": "Ag3Sc3ZrSe8", "space_group": "R-3m", "property": "band gap under pressure", "method": {"name": "r²SCAN, from cells of slightly less and more volume with the shape and atoms relaxed, at 0 K", "program": "dft", "known_error": "In our tests of r²SCAN on nine mostly stiff crystals without moments, the gap's dE/d ln V was on average 1.0 eV from the measured one and its dE/dP 7 meV per GPa, though a soft crystal's error per GPa can be many times that."}, "notes": ["The remaining notes are on the crystal's structure and ground state.", "r²SCAN puts Cu's and Ag's filled d levels too high, so such a compound's gap is typically 0.6 to 1.1 eV too narrow, and can close."], "structure": {"cell": {"a": 7.803, "c": 19.894}, "sites": [["Ag", "9d", 0.5, 0, 0.5], ["Sc", "9e", 0.5, 0, 0], ["Zr", "3a", 0, 0, 0], ["Se", "6c", 0, 0, 0.2563], ["Se", "18h", 0.1668, 0.8332, 0.5902]], "relaxed_in": "r²SCAN", "starting_structure": "a calculated one from the Alexandria database"}, "values": {"gap_slope_with_pressure_meV_per_GPa": -44.7, "gap_slope_with_log_volume_eV": 2.53, "least_direct_gap_slope_with_log_volume_eV": 2.27, "hydrostatic_bulk_modulus_GPa": 56.6}, "ground_state": {"method": "r²SCAN", "program": "dft", "energy_above_hull_meV_per_atom": 38, "band_gap_eV": 1.05, "magnetic_order": "none"}, "notes_on_the_results": {"notes": ["With 2% less and more volume (steps of 0.02 in ln V), and the shape and atoms relaxed, the pressure changes by +1.19 and −1.07 GPa, which is a bulk modulus of 56.6 GPa. Each 1% of volume changes a by 0.24% and c by 0.51%.", "The r²SCAN gap changes by −51 meV when squeezed and by +50 meV when stretched, so dE/d ln V is 2.53 eV and dE/dP is −44.7 meV per GPa.", "The least direct gap changes by −45 meV when squeezed and by +46 meV when stretched, so its dE/d ln V is 2.27 eV and its dE/dP is −40.1 meV per GPa."]}, "run_times": {"this_property": ["r²SCAN relaxation in a fixed cell, 5 runs (15 atoms, 5×5×5 k-mesh): from 5 s (1 step) to 17 s (2 steps) on 16 vCPUs, summing to 47 s.", "r²SCAN single point with band energies, 3 runs (15 atoms, 3×3×3 k-mesh, bands at 14 k-points): 15 to 16 s each on 4 vCPUs (Intel Xeon), summing to 47 s.", "Together these used 16 vCPU-minutes."]}}